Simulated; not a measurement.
{"material": "amorphous SiO₂/largely crystalline HfO₂ with an oxide layer of 50% Ta and 50% Tl", "family": "dipole layers between amorphous silica and largely crystalline hafnia", "design": {"dopant": "Tl", "codopant": "Ta", "share": 50}, "added_cations_1e14_per_cm2": {"Ta": 3.63, "Tl": 3.63}, "method": "Learned potentials made this structure. NEP89 quenched the two films, and PET-MAD relaxed them, and then, with every mass set to 25 u, melted the middle of the stack at 5000 K, held it at 3200 K for 4.5 ps, cooled it to 1400 K in 9 ps and then to 100 K, and relaxed it. r²SCAN at 500 eV (PAW, Γ point, dipole correction) then relaxed it for up to 12 steps, towards 0.12 eV/Å. Atoms tagged 0 stayed where the potentials put them, and those tagged 2 moved as one body. The undoped stacks' and crystalline oxides' values were calculated beforehand in the DFT code, with the same PAW files. A threshold shift is the vacuum step of a blank, which is the same stack with a layer of HfO₂, less this stack's.", "check_against_measurements": "This method missed its check: for six elements, differences between mean shifts were 0.32 V off, where 0.25 was allowed and predicting no change gives 0.44. That supports a large change's direction, and not its size. The other quantities are unchecked. No measured shift was compared for Tl.", "limits": "There is no silicon channel, gate metal or fixed charge, and the layer was put at the interface by hand. The potentials have no explicit long-range electrostatics. PET-MAD's energies favour large dipoles more than r²SCAN's do, so it probably exaggerates differences between layers. The slab's free faces can set its gap. The melt's height is fixed by an assumed volume for each oxide, which the added thickness mostly repeats.", "note": "This is one small glass. Its step scatters from glass to glass by 0.6 to 1.2 V, depending on the layer, so only the mean of many is a prediction. A state's shares are as the DFT code divides it among the atoms, and another division would give other shares.", "zero_of_the_shifts": "The blank only adds HfO₂ to HfO₂, which should shift nothing, yet its vacuum step lies 0.26 ± 0.05 V from that of the stack with no layer, for an unknown cause. So the zero of these shifts is unsure by about that much, and those from the blank were mostly more negative than the measured ones.", "threshold_shift_of_all_cells_V": {"mean": -0.627, "standard_error": 0.073, "cells": 128, "mean_from_the_stack_with_no_layer": -0.362}, "r2SCAN": {"vacuum_step_hafnia_less_silica_eV": -1.106, "slab_gap_eV": 3.53, "highest_filled_state_shares": {"Si": 0.01, "O": 0.65, "Hf": 0.03, "Tl": 0.3, "Ta": 0.0}, "lowest_empty_state_shares": {"Si": 0.0, "O": 0.38, "Hf": 0.07, "Tl": 0.02, "Ta": 0.53}, "threshold_shift_V": 0.255, "largest_force_left_eV_per_angstrom": 0.092, "dopants": {"Ta": {"effective_coordination_number": 4.9, "oxygen_bond_angstrom": 1.923, "share_of_its_oxygens_on_Si": 0.18, "share_of_its_oxygens_on_Hf": 0.71}, "Tl": {"effective_coordination_number": 4.19, "oxygen_bond_angstrom": 2.632, "share_of_its_oxygens_on_Si": 0.33, "share_of_its_oxygens_on_Hf": 0.67}}, "Si_O_Si_bridges": 45, "oxygens_on_one_Si": 6, "O_O_bonds": 0}, "structure_from_the_learned_potentials": {"cell_angstrom": [10.5, 10.5, 29.0], "elements": "Si O Si O O O O O O Si O O O O Si Si O Si O Si O O O O Si O Si Si O O Si O O Si Si Si O O O Si O Si O O O Si Si Si Si O O O O O O O O O O O Si Si O O Si O O Si O O O O O O O Hf Hf O O Hf O O O Hf O O Hf O Hf O O Hf O Hf O O Hf Hf O O Hf O O Hf O O O O Hf Hf Hf O O O O O Hf O Hf O O O O O O O O Hf Hf O O O Hf Hf Hf O O O O O O Hf Hf O Tl O O Ta Ta O O O Ta Tl O O Tl Tl O O O O O Ta", "tags": "00010100001101010001111001111001111101100101001000011001000111011110001111212111112121212121211111221211212122221112212222211211122122121222122211111111111111111111", "positions_angstrom": [[9.522, 5.212, 6.269], [1.116, 10.161, 7.48], [8.882, 2.516, 6.262], [2.822, 9.548, 11.628], [2.77, 6.05, 5.437], [8.584, 4.356, 12.829], [8.828, 3.955, 5.485], [6.67, 3.954, 8.835], [2.35, 8.626, 5.555], [1.227, 9.735, 5.89], [0.212, 5.506, 11.795], [0.266, 7.92, 12.714], [7.623, 1.512, 5.995], [4.329, 8.228, 9.954], [9.323, 7.994, 6.209], [3.38, 4.38, 9.021], [2.025, 3.406, 5.174], [4.542, 7.228, 8.72], [2.175, 1.933, 7.225], [3.261, 0.436, 10.874], [7.421, 10.487, 10.746], [0.744, 1.78, 9.382], [2.399, 1.721, 11.432], [5.944, 7.46, 7.901], [6.15, 8.318, 6.521], [4.832, 0.505, 11.21], [7.379, 4.71, 13.952], [9.824, 8.171, 9.26], [2.907, 0.352, 9.289], [8.635, 5.38, 7.637], [1.447, 2.0, 5.768], [1.376, 6.299, 20.213], [6.469, 2.346, 10.752], [5.414, 7.006, 13.639], [9.614, 4.341, 11.554], [1.354, 2.687, 10.596], [1.71, 0.561, 5.047], [4.294, 3.082, 9.351], [4.914, 7.908, 12.384], [3.375, 7.465, 6.005], [9.518, 6.581, 5.427], [6.357, 0.938, 11.566], [7.717, 8.217, 6.101], [4.25, 5.725, 9.335], [3.365, 7.484, 7.63], [2.111, 4.739, 6.15], [0.852, 6.993, 11.579], [8.258, 4.146, 8.612], [6.875, 0.624, 7.162], [3.033, 4.495, 7.446], [9.944, 7.774, 7.715], [6.681, 0.961, 13.133], [0.093, 3.023, 11.566], [5.924, 9.937, 6.614], [8.842, 2.826, 7.86], [9.922, 9.79, 9.708], [4.935, 7.755, 5.55], [0.576, 4.932, 6.649], [10.242, 9.147, 5.521], [0.411, 7.332, 10.045], [8.268, 9.866, 9.541], [5.841, 2.673, 9.29], [5.98, 1.523, 8.154], [8.193, 8.208, 9.574], [3.632, 8.121, 11.424], [8.91, 4.399, 10.092], [7.968, 5.12, 15.433], [1.67, 0.915, 8.377], [10.326, 1.927, 5.89], [8.086, 10.448, 8.007], [2.072, 4.031, 9.968], [2.497, 6.965, 11.555], [5.002, 6.377, 20.211], [5.16, 8.828, 19.585], [1.436, 4.659, 23.948], [3.236, 6.402, 16.137], [8.441, 6.104, 22.418], [5.439, 9.265, 16.718], [8.578, 6.461, 20.268], [10.27, 7.634, 19.877], [9.975, 1.127, 18.438], [1.45, 1.133, 20.285], [6.684, 2.268, 21.942], [9.99, 2.67, 19.776], [1.429, 2.215, 23.886], [6.841, 5.962, 18.268], [3.184, 3.511, 23.525], [1.476, 8.877, 20.094], [6.686, 3.518, 23.529], [1.249, 3.622, 19.911], [4.939, 9.909, 23.945], [3.121, 2.516, 19.83], [10.182, 7.511, 21.928], [3.296, 7.827, 19.784], [8.385, 1.155, 20.351], [8.394, 9.028, 20.293], [6.852, 7.459, 19.707], [1.452, 10.403, 18.67], [6.689, 10.238, 22.132], [8.442, 9.916, 23.943], [6.528, 2.38, 19.776], [3.189, 4.982, 22.133], [1.834, 5.072, 16.373], [4.941, 4.985, 18.545], [10.185, 10.237, 22.121], [4.73, 5.173, 16.558], [3.184, 2.261, 21.937], [8.211, 3.568, 19.554], [4.939, 0.852, 22.423], [10.189, 8.765, 23.511], [1.436, 0.849, 22.41], [10.177, 2.265, 21.931], [1.659, 7.715, 15.659], [7.716, 10.464, 15.48], [3.064, 9.2, 18.243], [8.437, 2.223, 23.894], [4.939, 6.1, 22.422], [10.048, 4.073, 17.946], [3.19, 8.763, 23.515], [6.699, 7.516, 21.936], [3.192, 7.509, 21.932], [3.191, 10.234, 22.124], [4.933, 4.661, 23.953], [6.238, 3.414, 17.999], [10.103, 9.175, 18.448], [1.438, 7.468, 23.881], [4.841, 1.051, 20.162], [1.369, 5.064, 18.403], [7.977, 4.309, 17.418], [8.448, 7.472, 23.893], [6.688, 4.988, 22.139], [3.085, 1.198, 18.231], [8.436, 0.856, 22.416], [1.438, 6.095, 22.414], [4.764, 10.38, 18.283], [4.932, 2.218, 23.899], [6.798, 0.664, 18.452], [4.944, 7.469, 23.891], [8.438, 4.666, 23.95], [10.187, 4.982, 22.129], [3.13, 3.932, 18.38], [6.694, 8.766, 23.521], [10.184, 3.512, 23.521], [1.44, 9.909, 23.936], [0.05, 2.058, 15.887], [8.052, 2.559, 16.227], [9.105, 8.193, 15.757], [7.131, 8.822, 16.049], [6.804, 1.7, 15.038], [6.388, 7.909, 14.597], [6.429, 5.808, 13.22], [0.24, 6.864, 17.94], [8.472, 10.296, 18.928], [10.5, 5.77, 14.552], [4.92, 3.597, 20.142], [6.476, 3.383, 14.167], [3.468, 3.022, 15.638], [0.071, 10.173, 12.856], [0.904, 10.142, 16.621], [7.591, 8.652, 17.99], [3.209, 6.517, 18.251], [4.056, 6.561, 14.345], [5.332, 1.404, 16.009], [0.236, 8.369, 16.617]]}, "structure_after_r2SCAN": {"cell_angstrom": [10.5, 10.5, 29.0], "elements": "Si O Si O O O O O O Si O O O O Si Si O Si O Si O O O O Si O Si Si O O Si O O Si Si Si O O O Si O Si O O O Si Si Si Si O O O O O O O O O O O Si Si O O Si O O Si O O O O O O O Hf Hf O O Hf O O O Hf O O Hf O Hf O O Hf O Hf O O Hf Hf O O Hf O O Hf O O O O Hf Hf Hf O O O O O Hf O Hf O O O O O O O O Hf Hf O O O Hf Hf Hf O O O O O O Hf Hf O Tl O O Ta Ta O O O Ta Tl O O Tl Tl O O O O O Ta", "tags": "00010100001101010001111001111001111101100101001000011001000111011110001111212111112121212121211111221211212122221112212222211211122122121222122211111111111111111111", "positions_angstrom": [[9.522, 5.212, 6.269], [1.116, 10.161, 7.48], [8.882, 2.516, 6.262], [2.817, 9.568, 11.619], [2.77, 6.05, 5.437], [8.609, 4.26, 12.748], [8.828, 3.955, 5.485], [6.67, 3.954, 8.835], [2.35, 8.626, 5.555], [1.227, 9.735, 5.89], [0.239, 5.492, 11.752], [0.198, 7.926, 12.619], [7.623, 1.512, 5.995], [4.258, 8.287, 9.875], [9.323, 7.994, 6.209], [3.387, 4.389, 9.018], [2.025, 3.406, 5.174], [4.542, 7.228, 8.72], [2.175, 1.933, 7.225], [3.273, 0.441, 10.857], [7.43, 10.487, 10.719], [0.751, 1.779, 9.384], [2.438, 1.737, 11.416], [5.944, 7.46, 7.901], [6.15, 8.318, 6.521], [4.844, 0.493, 11.172], [7.365, 4.683, 13.774], [9.83, 8.163, 9.256], [2.913, 0.359, 9.277], [8.635, 5.38, 7.637], [1.447, 2.0, 5.768], [1.477, 6.405, 19.852], [6.467, 2.349, 10.737], [5.527, 6.986, 13.371], [9.658, 4.313, 11.512], [1.385, 2.688, 10.583], [1.71, 0.561, 5.047], [4.295, 3.086, 9.335], [5.001, 7.96, 12.188], [3.375, 7.465, 6.005], [9.518, 6.581, 5.427], [6.362, 0.934, 11.524], [7.717, 8.217, 6.101], [4.258, 5.732, 9.345], [3.365, 7.484, 7.63], [2.111, 4.739, 6.15], [0.857, 6.99, 11.532], [8.258, 4.146, 8.612], [6.875, 0.624, 7.162], [3.033, 4.495, 7.446], [9.944, 7.774, 7.715], [6.698, 0.958, 13.081], [0.136, 3.005, 11.567], [5.924, 9.937, 6.614], [8.842, 2.826, 7.86], [9.931, 9.78, 9.709], [4.935, 7.755, 5.55], [0.576, 4.932, 6.649], [10.242, 9.147, 5.521], [0.429, 7.301, 9.993], [8.278, 9.854, 9.528], [5.839, 2.676, 9.28], [5.98, 1.523, 8.154], [8.201, 8.2, 9.572], [3.624, 8.152, 11.365], [8.953, 4.382, 10.062], [7.956, 5.192, 15.207], [1.67, 0.915, 8.377], [10.326, 1.927, 5.89], [8.086, 10.448, 8.007], [2.08, 4.039, 9.959], [2.5, 6.992, 11.536], [5.138, 6.527, 19.854], [5.324, 8.969, 19.152], [1.571, 4.786, 23.566], [3.36, 6.551, 15.841], [8.576, 6.231, 22.036], [5.55, 9.218, 16.351], [8.723, 6.598, 19.886], [10.411, 7.754, 19.498], [10.119, 1.242, 18.052], [1.566, 1.253, 19.902], [6.819, 2.396, 21.56], [10.146, 2.775, 19.404], [1.564, 2.343, 23.503], [6.978, 6.066, 17.942], [3.32, 3.639, 23.142], [1.628, 9.0, 19.683], [6.821, 3.646, 23.146], [1.395, 3.734, 19.57], [5.074, 10.037, 23.562], [3.256, 2.626, 19.455], [10.318, 7.638, 21.545], [3.487, 8.008, 19.406], [8.545, 1.273, 19.971], [8.538, 9.167, 19.94], [6.979, 7.598, 19.352], [1.592, 10.531, 18.273], [6.824, 10.366, 21.749], [8.577, 10.043, 23.56], [6.653, 2.471, 19.418], [3.324, 5.11, 21.75], [2.006, 5.175, 16.043], [5.065, 5.108, 18.227], [10.32, 10.365, 21.739], [4.875, 5.317, 16.247], [3.319, 2.388, 21.554], [8.336, 3.669, 19.213], [5.074, 0.98, 22.04], [10.324, 8.892, 23.128], [1.572, 0.977, 22.028], [10.313, 2.392, 21.549], [1.796, 7.815, 15.281], [7.82, 10.496, 15.282], [3.218, 9.347, 17.834], [8.572, 2.35, 23.512], [5.074, 6.228, 22.039], [10.194, 4.176, 17.623], [3.325, 8.891, 23.132], [6.834, 7.644, 21.554], [3.327, 7.637, 21.55], [3.326, 10.362, 21.742], [5.068, 4.789, 23.57], [6.35, 3.518, 17.66], [10.235, 9.28, 18.06], [1.573, 7.595, 23.498], [4.95, 1.171, 19.735], [1.508, 5.175, 18.079], [8.088, 4.425, 17.168], [8.584, 7.6, 23.511], [6.823, 5.116, 21.757], [3.17, 1.349, 17.829], [8.572, 0.984, 22.034], [1.573, 6.223, 22.032], [4.883, 10.562, 17.784], [5.067, 2.346, 23.516], [6.946, 0.738, 18.11], [5.079, 7.596, 23.509], [8.573, 4.794, 23.567], [10.323, 5.11, 21.746], [3.273, 4.07, 18.05], [6.829, 8.893, 23.138], [10.319, 3.64, 23.138], [1.575, 10.037, 23.553], [0.188, 2.215, 15.518], [8.181, 2.607, 15.979], [9.255, 8.247, 15.373], [7.258, 8.8, 15.746], [6.86, 1.707, 14.956], [6.563, 7.855, 14.279], [6.461, 5.734, 12.923], [0.398, 6.978, 17.564], [8.622, 10.41, 18.559], [10.507, 5.778, 14.45], [5.066, 3.713, 19.808], [6.439, 3.379, 14.063], [3.705, 3.272, 15.168], [-0.058, 10.174, 12.735], [1.019, 10.253, 16.224], [7.75, 8.697, 17.651], [3.341, 6.653, 17.932], [4.154, 6.539, 14.04], [5.399, 1.352, 15.975], [0.374, 8.476, 16.241]]}, "run_times": ["melt and quench of 2 cells with the learned potential PET-MAD, 64 runs (164 atoms): 2,117 to 5,622 s each on 4 vCPUs (AMD EPYC, Intel Xeon).", "r²SCAN relaxation, 128 runs (164 atoms): 115 to 777 s each on 16 vCPUs (AMD EPYC, Intel Xeon).", "HSE06 single point, 4 runs (164 atoms): 643 to 810 s each on 16 vCPUs (AMD EPYC)."]}